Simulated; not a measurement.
{"series": "Decomposition of Al(N(CH3)2)2(L) in the gas", "what_changes": "the ligand L", "about": "These values are gathered from the members' own records, and the series may have further members that aren't given here. A pair of members is compared in the methods that have both. The methods disagree on it if two put it in opposite orders, each by more than any stated margin, and it's otherwise too close to tell if one is within that margin. Signs are counted likewise. A percentage is null where the mean size is within the margin. Agreement between methods doesn't show that they're right.", "quantities": [{"quantity": "log10 of the forward rate per second of the first step of decomposition, or of a ceiling on it, at 300 °C", "methods_and_checks": ["Single points in Gaussian bases in the DFT code, on PBE0-D3(BJ) structures, for the single steps that a search with the learned potential OrbMol-v2 found likeliest. Saddles have transition-state theory's rates, and bonds that break without one a ceiling, from rejoining at every collision. The rates are for 10 Pa of the vapour in 100 Pa of N2, and are forward ones alone, so less is lost where the products rejoin. Surfaces, chains and routes of several steps aren't counted, and can be far faster. Against 5 measured rates of silanes' and aluminium alkyls' eliminations at high pressure, the rates were off by a mean factor of 18.1 in ωB97M-V, 19.8 in PBE0-D3(BJ) and 86.0 in r²SCAN-D4. As free-energy barriers, in ωB97M-V, 8 differences between them of over 0.2 eV (0.68 on average) were 29% off, and 100% had the right sign. So ωB97M-V missed our pass mark (tenfold, with differences under 50% off and 85% right in sign). No transition metal's rate was checked, nor the slowing at low pressure."], "members": [{"member": "Al(CH2CHCH2)(N(CH3)2)2", "note": "In ωB97M-V at 300 °C the fastest is Al(CH2CHCH2)(N(CH3)2)2 → Al(CH2CHCH)(N(CH3)2) + HN(CH3)2, which has the rate of its saddle. It's for single molecules, with no oligomer counted. Its own record has doubts.", "ωB97M-V": -1.7, "PBE0-D3(BJ)": -0.5, "r²SCAN-D4": -0.3, "ωB97M(2)": -1.8, "CCSD(T)": -1.8}, {"member": "Al(CH3CH(CH3)O)(N(CH3)2)2", "note": "In ωB97M-V at 300 °C the fastest is Al(CH3CH(CH3)O)(N(CH3)2)2 → AlH(N(CH3)2)2 + CH3C(CH3)O, which has the rate of its saddle. It's for single molecules, with no oligomer counted.", "ωB97M-V": -0.6, "PBE0-D3(BJ)": -0.2, "r²SCAN-D4": 0.6, "ωB97M(2)": -1.0, "CCSD(T)": -1.5}, {"member": "Al(N(CH3)2)2(CH3)", "note": "In ωB97M-V at 300 °C the fastest is Al(N(CH3)2)2(CH3) → AlH(N(CH3)2)(CH3) + CH3NCH2, which has the rate of its saddle. It's for single molecules, with no oligomer counted.", "ωB97M-V": -2.9, "PBE0-D3(BJ)": -2.2, "r²SCAN-D4": -1.3, "ωB97M(2)": -3.2, "CCSD(T)": -3.2}, {"member": "Al(N(CH3)2)2(CH3O)", "note": "In ωB97M-V at 300 °C the fastest is Al(N(CH3)2)2(CH3O) → AlH(N(CH3)2)(CH3O) + CH3NCH2, which has the rate of its saddle. It's for single molecules, with no oligomer counted.", "ωB97M-V": -3.3, "PBE0-D3(BJ)": -2.7, "r²SCAN-D4": -1.7, "ωB97M(2)": -3.7, "CCSD(T)": -3.6}, {"member": "Al(N(CH3)2)2(EtCp)", "note": "In ωB97M-V at 300 °C the fastest is Al(N(CH3)2)2(EtCp) → Al(cyclo[C(CH2CH2)CHCHCHCH])(N(CH3)2) + HN(CH3)2, which has only a ceiling. It's for single molecules, with no oligomer counted.", "ωB97M-V": -1.9, "PBE0-D3(BJ)": -0.3, "r²SCAN-D4": -0.3, "ωB97M(2)": -1.6, "CCSD(T)": -1.4}, {"member": "Al(N(CH3)2)2(Me-amd)", "note": "In ωB97M-V at 300 °C the fastest is Al(N(CH3)2)2(Me-amd) → Al(CH3NC(CH2)NCH3)(N(CH3)2) + HN(CH3)2, which has the rate of its saddle. It's for single molecules, with no oligomer counted. Its own record has doubts.", "ωB97M-V": -4.3, "PBE0-D3(BJ)": -3.3, "r²SCAN-D4": -3.0, "ωB97M(2)": -4.3, "CCSD(T)": -4.2}, {"member": "Al(N(CH3)2)2(MeCp)", "note": "In ωB97M-V at 300 °C the fastest is Al(N(CH3)2)2(MeCp) → Al(cyclo[C(CH2)CHCHCHCH])(N(CH3)2) + HN(CH3)2, which has only a ceiling. It's for single molecules, with no oligomer counted.", "ωB97M-V": -2.3, "PBE0-D3(BJ)": -1.5, "r²SCAN-D4": -1.4, "ωB97M(2)": -1.9, "CCSD(T)": -1.6}, {"member": "Al(N(CH3)2)2(acac)", "note": "In ωB97M-V at 300 °C the fastest is Al(N(CH3)2)2(acac) → Al(CH3C(O)CHC(CH2)O)(N(CH3)2) + HN(CH3)2, which has the rate of its saddle. It's for single molecules, with no oligomer counted.", "ωB97M-V": 0.4, "PBE0-D3(BJ)": 1.4, "r²SCAN-D4": 1.3, "ωB97M(2)": 0.5, "CCSD(T)": 0.8}, {"member": "Al(N(CH3)2)2(dmap)", "note": "In ωB97M-V at 300 °C the fastest is Al(N(CH3)2)2(dmap) → Al(CH3N(CH2)CH2CH(CH3)O)(N(CH3)2) + HN(CH3)2, which has the rate of its saddle. It's for single molecules, with no oligomer counted.", "ωB97M-V": -2.6, "PBE0-D3(BJ)": -1.9, "r²SCAN-D4": -1.8, "ωB97M(2)": -2.7, "CCSD(T)": -2.6}, {"member": "Al(N(CH3)2)2(hfac)", "note": "In ωB97M-V at 300 °C the fastest is Al(N(CH3)2)2(hfac) → Al(N(CH3)2)(hfac) + N(CH3)2, which has only a ceiling. It's for single molecules, with no oligomer counted.", "ωB97M-V": -6.7, "PBE0-D3(BJ)": -5.5, "r²SCAN-D4": -5.1, "ωB97M(2)": -7.3, "CCSD(T)": -6.7}, {"member": "Al(N(CH3)2)2(iPr-amd)", "note": "In ωB97M-V at 300 °C the fastest is Al(N(CH3)2)2(iPr-amd) → Al(CH3CH(CH3)NC(CH2)NCH(CH3)CH3)(N(CH3)2) + HN(CH3)2, which has the rate of its saddle. It's for single molecules, with no oligomer counted.", "ωB97M-V": -4.3, "PBE0-D3(BJ)": -3.4, "r²SCAN-D4": -3.1, "ωB97M(2)": -4.3, "CCSD(T)": -4.3}, {"member": "Al(N(CH3)2)2Br", "note": "In ωB97M-V at 300 °C the fastest is Al(N(CH3)2)2Br → AlH(N(CH3)2)Br + CH3NCH2, which has the rate of its saddle. It's for single molecules, with no oligomer counted.", "ωB97M-V": -2.5, "PBE0-D3(BJ)": -1.9, "r²SCAN-D4": -1.0, "ωB97M(2)": -2.9, "CCSD(T)": -2.8}, {"member": "Al(N(CH3)2)2Cl", "note": "In ωB97M-V at 300 °C the fastest is Al(N(CH3)2)2Cl → AlH(N(CH3)2)Cl + CH3NCH2, which has the rate of its saddle. It's for single molecules, with no oligomer counted.", "ωB97M-V": -2.7, "PBE0-D3(BJ)": -2.1, "r²SCAN-D4": -1.2, "ωB97M(2)": -3.1, "CCSD(T)": -3.0}, {"member": "Al(N(CH3)2)2Cp", "note": "In ωB97M-V at 300 °C the fastest is Al(N(CH3)2)2Cp → AlH(N(CH3)2)Cp + CH3NCH2, which has the rate of its saddle. It's for single molecules, with no oligomer counted.", "ωB97M-V": -3.3, "PBE0-D3(BJ)": -2.6, "r²SCAN-D4": -1.6, "ωB97M(2)": -3.4, "CCSD(T)": -3.2}, {"member": "Al(N(CH3)2)2F", "note": "In ωB97M-V at 300 °C the fastest is Al(N(CH3)2)2F → AlH(N(CH3)2)F + CH3NCH2, which has the rate of its saddle. It's for single molecules, with no oligomer counted.", "ωB97M-V": -2.5, "PBE0-D3(BJ)": -1.9, "r²SCAN-D4": -0.9, "ωB97M(2)": -2.9, "CCSD(T)": -2.8}, {"member": "Al(N(CH3)2)2I", "note": "In ωB97M-V at 300 °C the fastest is Al(N(CH3)2)2I → AlH(N(CH3)2)I + CH3NCH2, which has the rate of its saddle. It's for single molecules, with no oligomer counted.", "ωB97M-V": -2.5, "PBE0-D3(BJ)": -1.8, "r²SCAN-D4": -1.0, "ωB97M(2)": -2.9, "CCSD(T)": -2.8}, {"member": "AlH(N(CH3)2)2", "note": "In ωB97M-V at 300 °C the fastest is AlH(N(CH3)2)2 → AlH2(N(CH3)2) + CH3NCH2, which has the rate of its saddle. It's for single molecules, with no oligomer counted.", "ωB97M-V": -3.1, "PBE0-D3(BJ)": -2.5, "r²SCAN-D4": -1.6, "ωB97M(2)": -3.5, "CCSD(T)": -3.4}], "agreement": {"margin": 0.5, "all methods": {"on_each_member's_sign": {"agree": 13, "disagree": 1, "too_close_to_tell": 3}, "on_each_pair's_order": {"agree": 90, "disagree": 0, "too_close_to_tell": 46}}, "PBE0-D3(BJ) against ωB97M-V": {"on_each_member's_sign": {"agree": 13, "disagree": 0, "too_close_to_tell": 4}, "on_each_pair's_order": {"agree": 102, "disagree": 0, "too_close_to_tell": 34}, "mean_difference": 0.818, "mean_absolute_difference_as_percent_of_the_mean_size": 29.2, "mean_absolute_difference_in_changes_between_members_as_percent_of_their_mean_size": 19.7}, "r²SCAN-D4 against ωB97M-V": {"on_each_member's_sign": {"agree": 13, "disagree": 1, "too_close_to_tell": 3}, "on_each_pair's_order": {"agree": 97, "disagree": 0, "too_close_to_tell": 39}, "mean_difference": 1.38, "mean_absolute_difference_as_percent_of_the_mean_size": 49.2, "mean_absolute_difference_in_changes_between_members_as_percent_of_their_mean_size": 18.7}, "ωB97M(2) against ωB97M-V": {"on_each_member's_sign": {"agree": 16, "disagree": 0, "too_close_to_tell": 1}, "on_each_pair's_order": {"agree": 100, "disagree": 0, "too_close_to_tell": 36}, "mean_difference": -0.188, "mean_absolute_difference_as_percent_of_the_mean_size": 10.1, "mean_absolute_difference_in_changes_between_members_as_percent_of_their_mean_size": 19.0}, "CCSD(T) against ωB97M-V": {"on_each_member's_sign": {"agree": 16, "disagree": 0, "too_close_to_tell": 1}, "on_each_pair's_order": {"agree": 97, "disagree": 0, "too_close_to_tell": 39}, "mean_difference": -0.0765, "mean_absolute_difference_as_percent_of_the_mean_size": 10.3, "mean_absolute_difference_in_changes_between_members_as_percent_of_their_mean_size": 25.0}}}]}